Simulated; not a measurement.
{"material": "amorphous Ga₅₀Zn₂₇In₂₃ oxide", "nominal_atomic_percent": {"Ga": 21.14, "In": 9.73, "O": 57.72, "Zn": 11.42}, "how_its_cells_were_made": "The learned potential PET-MAD-S 1.6 cooled 6 melts of about 101 atoms (starting temperature 3300 to 3600 K) at 72 to 80 K/ps, with its pressure corrected to DFT's, to 45% of their starting temperature, and then to 300 K in a few ps. VASP, in r²SCAN+rVV10 without spin, then relaxed each glass's atoms and volume at 0 K. Springs kept the hot anions from pairing. So fast a quench leaves more disorder than a real glass has, and the composition may really crystallise or unmix.", "cell": "Number 5 of 6. One cell's values scatter about the glass's.", "atoms_in_the_cell": {"Ga": 21, "In": 9, "O": 57, "Zn": 12}, "structure": {"method": "A learned potential's quench, last relaxed in r²SCAN+rVV10 by our DFT code.", "cubic_cell_side_angstrom": 10.605, "positions_angstrom": {"Ga": [[9.72, 4.2, 6.44], [5.79, 5.63, 3.29], [1.28, 5.05, 4.63], [10.08, 10.44, 0.89], [1.77, 10.45, 8.85], [6.68, 3.84, 5.56], [2.58, 2.49, 9.48], [8.19, 2.35, 1.08], [7.71, 3.99, 8.57], [3.93, 8.41, 8.29], [2.38, 4.87, 10.53], [6.79, 7.06, 8.65], [7.12, 0.83, 8.24], [5.1, 8.78, 3.6], [1.94, 0.88, 3.79], [0.59, 8.75, 3.15], [0.24, 5.31, 8.86], [4.87, 3.17, 7.67], [8.0, 9.58, 3.67], [10.57, 6.7, 0.84], [4.94, 1.41, 0.08]], "In": [[9.53, 7.14, 5.86], [9.59, 8.88, 8.91], [2.89, 6.37, 2.66], [4.12, 6.44, 5.99], [4.87, 0.48, 5.73], [3.06, 9.69, 1.0], [2.03, 9.0, 6.06], [9.21, 1.86, 3.92], [0.47, 3.28, 1.67]], "O": [[5.03, 4.53, 6.37], [0.99, 9.91, 10.49], [1.26, 1.66, 8.44], [1.96, 4.38, 8.83], [0.46, 9.58, 7.63], [8.25, 7.78, 7.68], [8.94, 0.57, 8.14], [6.55, 7.94, 10.24], [2.41, 6.53, 4.69], [2.34, 3.1, 0.68], [1.96, 9.96, 2.77], [9.73, 9.69, 2.56], [5.92, 2.32, 4.84], [1.5, 4.7, 2.82], [10.01, 5.28, 4.74], [9.9, 1.68, 0.42], [9.63, 3.81, 8.51], [1.22, 7.53, 1.88], [7.62, 3.41, 10.38], [8.0, 8.1, 4.91], [6.21, 10.32, 7.14], [5.35, 2.77, 1.33], [8.74, 9.53, 0.03], [10.36, 7.02, 9.63], [6.12, 10.23, 4.19], [7.72, 1.13, 2.35], [4.93, 0.08, 1.45], [9.15, 6.58, 1.92], [4.37, 3.09, 9.41], [1.39, 0.48, 5.52], [9.08, 3.43, 2.4], [9.98, 2.5, 5.85], [2.79, 7.36, 7.27], [0.37, 8.36, 4.92], [3.66, 5.71, 0.76], [3.15, 9.99, 7.71], [7.18, 4.76, 4.06], [7.92, 4.62, 6.7], [3.8, 2.01, 6.72], [3.22, 0.79, 10.1], [4.22, 4.68, 3.43], [3.52, 1.81, 3.62], [6.92, 8.77, 2.34], [6.21, 5.92, 1.54], [10.59, 5.78, 7.09], [0.51, 1.75, 3.04], [2.07, 3.81, 5.66], [5.46, 7.63, 7.45], [5.36, 7.06, 4.4], [6.5, 0.73, 9.97], [0.5, 4.99, 0.28], [6.51, 5.31, 9.08], [3.83, 9.38, 5.0], [4.07, 8.1, 2.19], [6.66, 2.6, 7.75], [3.67, 8.37, 10.07], [8.76, 0.15, 4.93]], "Zn": [[3.67, 3.23, 2.2], [6.77, 9.84, 0.65], [6.91, 8.75, 6.34], [9.97, 1.95, 9.05], [7.59, 7.34, 1.23], [8.83, 5.21, 3.17], [4.9, 7.26, 0.52], [5.79, 1.29, 2.96], [1.67, 2.16, 6.5], [10.02, 0.32, 6.38], [5.97, 4.4, 0.31], [3.86, 3.31, 4.95]]}}, "density": {"method": "The volume that VASP's r²SCAN+rVV10 gave after the learned potential's quench.", "known_error": "It was 4% from the measured density (root mean square) in 45 oxide glasses and dense films.", "g_per_cm3": 5.84}, "thermal_conductivity": {"method": "Calculated by the harmonic theory of Allen and Feldman, in r²SCAN+rVV10 without spin, by our plane-wave PAW DFT code. That relaxed the cell's atoms again at its volume, to 0.003 eV/Å, and found its force constants by perturbation theory, at 500 eV and Γ. They were interpolated to 4×4×4 wavevectors, with the long-ranged forces of the Born charges. A mode's diffusivity sums its couplings to the others by the heat flux, and we gave that sum's delta function a Gaussian's standard deviation of 1 meV, which is four spacings of the lower half of the modes. The modes have Bose–Einstein statistics, and the structure is frozen at every temperature. Anharmonicity, the long free paths of sound waves, any electrons' heat and a film's interfaces are left out.", "known_error": "It usually reads low, and it failed its check on films. For about 55 bulk oxide glasses at room temperature, it gave a median 0.8 of the measured value, and 0.65 to 1.1 for eight in ten. About a quarter of those were measured as diffusivities, which we multiplied by our own heat capacities. For 19 oxide and nitride films the median was 0.8 too, but that range was 0.5 to 1.6, and it predicted the changes between one laboratory's films no better than assuming none. In–Zn and In–Ga–Zn oxides read 0.45 to 0.75, and no oxide of Hf or Zr could be checked. Other temperatures are nearly unchecked, and the cold values can be much lower still, as Si₃N₄'s was at 100 K.", "at_300_k_w_per_m_k": 0.811, "along_x_y_and_z_at_300_k_w_per_m_k": [0.791, 0.742, 0.901], "by_temperature_w_per_m_k": {"100 K": 0.471, "150 K": 0.611, "200 K": 0.704, "250 K": 0.767, "300 K": 0.811, "400 K": 0.865, "500 K": 0.894, "600 K": 0.912}}, "dielectric_response": {"method": "Perturbation theory in r²SCAN+rVV10 by our DFT code, on a shifted 2×2×2 mesh, with the ions' part from the harmonic modes at Γ. One soft mode can dominate that part in a cell.", "known_error": "These weren't themselves checked against measurements. In 356 oxide cells both constants were a median 2% above those of a method in VASP, whose static constant erred by about 25% against measured oxides. That one was 1.6 to 1.8 times too high for five of nine films with much La or Zr, and only 0.4 to 0.6 of the four highest measured constants, those of Nb₂O₅, SrTa₂O₆, LaLuO₃ and a bismuth borate.", "electronic_dielectric_constant": 3.98, "static_dielectric_constant": 13.1, "mean_born_charges_e": {"Ga": 2.88, "In": 3.26, "O": -2.04, "Zn": 2.21}}, "run_times": ["r²SCAN+rVV10 relaxation, perturbation theory with a field and Allen–Feldman sums in our DFT code (99 atoms): 640 s on 16 vCPUs (AMD EPYC)."]}